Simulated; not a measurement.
{"formula": "Sc4Ni2RhCu", "space_group": "R-3m", "property": "Bader charges", "method": {"name": "r²SCAN, with Bader's analysis of the density", "program": "our DFT code", "known_error": "In our tests on over 100 crystals, our DFT code's and VASP's mean charges of an element differed by 0.01 e in the median, and by about 0.3 e at most, in perchlorates, where our DFT code's match a calculation with all the electrons."}, "notes": ["A Bader charge is not an oxidation state: in a salt it's usually smaller, and in an alloy it also counts how the atoms share the space.", "Our own script averages the atoms' charges, and gives any maximum of the density on a bond between two like atoms of a non-metal or metalloid to those atoms.", "Electrons between the atoms, as in an electride, count as an atom's unless the density has a maximum there."], "values": {"mean_charges_e": {"Sc": 1.51, "Ni": -1.42, "Rh": -1.91, "Cu": -1.3}, "mean_basin_volumes_Å3": {"Sc": 10.8, "Ni": 20.5, "Rh": 24.7, "Cu": 20.6}}, "structure": {"cell": {"a": 4.502, "c": 22.165}, "sites": [["Sc", "6c", 0, 0, 0.1244], ["Sc", "6c", 0, 0, 0.3749], ["Ni", "6c", 0, 0, 0.2513], ["Rh", "3a", 0, 0, 0], ["Cu", "3b", 0, 0, 0.5]], "relaxed_in": "r²SCAN", "starting_structure": "a calculated one from the Alexandria database"}, "ground_state": {"method": "r²SCAN", "program": "our DFT code", "energy_above_hull_meV_per_atom": 6, "magnetic_order": "none"}, "run_times": {"this_property": ["Our DFT code, r²SCAN single point with Bader charges (8 atoms, 864 k-points): 24 s on 4 vCPUs (AMD EPYC)."]}}